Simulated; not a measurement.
{"formula": "PtCrTe4", "space_group": "P2/m", "property": "one free layer's structure and bands, and the energy to peel it off the crystal", "method": {"name": "r²SCAN+rVV10", "program": "dft", "known_error": "Layers with moments or a Hubbard U are all but untested against measurement, and in our tests of r²SCAN+rVV10 on others its exfoliation energies lay within the wide scatter of measurements for three crystals and 35% under the one measurement for a fourth, and of gapless layers only graphene has been compared, whose work function it put 0.3 eV too low."}, "notes": ["Energies are for each Å² that the layer has in the crystal.", "The layer's values leave out spin–orbit coupling.", "The free layer keeps the order of spins that it has within the crystal, and no other was tried.", "r²SCAN can give a metal moments that the real one lacks, so the layer's may be false, and so may the bands that it has with them.", "The shortest contact between the crystal's layers is Te–Te.", "The layer was relaxed with about 14 Å of vacuum between its images, keeping its symmetry, and wasn't tested for distortions or unstable vibrations. Its cell is converged to about 0.3% by its stress, with any steps made between relaxations in fixed cells.", "The space group and the ground state are the bulk crystal's, as are the sizes of the errors in the later notes, though their warnings about the method hold for the layer too.", "The remaining notes are on the crystal's structure and ground state.", "r²SCAN+rVV10 can give a metal moments that are too large, or that the real one lacks, and can choose the wrong order."], "caution": "Some of these results are doubtful; see the notes after them.", "structure": {"free_layer": {"layer_group_in_its_standard_setting": "p2/m11", "cell": {"a": 3.806, "b": 13.068, "gamma": 90.0}, "columns": ["element", "x", "y", "height_Å", "moment_within_its_sphere_μB"], "atoms": [["Pt", 0.0, 0.0, 0.0, 0.0], ["Pt", 0.0, 0.5, 0.0, 0.0], ["Cr", 0.5, 0.25, 0.0, 3.02], ["Cr", 0.5, 0.75, 0.0, -3.02], ["Te", 0.0, 0.3337, -1.605, -0.12], ["Te", 0.0, 0.8337, -1.605, 0.12], ["Te", 0.5, 0.081, -1.554, -0.06], ["Te", 0.5, 0.5809, -1.554, 0.06], ["Te", 0.5, 0.419, 1.554, -0.06], ["Te", 0.5, 0.9191, 1.554, 0.06], ["Te", 0.0, 0.1663, 1.605, -0.12], ["Te", 0.0, 0.6663, 1.605, 0.12]], "relaxed_in": "r²SCAN+rVV10"}, "bulk_crystal": {"cell": {"a": 5.598, "b": 4.005, "c": 6.867, "beta": 90.63}, "sites": [["Pt", "1a", 0, 0, 0], ["Cr", "1f", 0, 0.5, 0.5], ["Te", "2m", 0.2594, 0, 0.6679], ["Te", "2n", 0.2495, 0.5, 0.1653]], "relaxed_in": "r²SCAN+rVV10", "starting_structure": "a calculated one from the Alexandria database"}}, "values": {"exfoliation_energy_meV_per_Å2": 28.6, "exfoliation_energy_meV_per_atom": 131, "exfoliation_energy_without_relaxing_the_layer_meV_per_Å2": 37.8, "layer_band_gap_eV": 0.0, "layer_states_at_fermi_level_per_eV_per_atom": 0.24, "layer_work_function_eV": 5.22, "layer_magnetic_order": "antiferromagnetic", "layer_thickness_between_outermost_nuclei_Å": 3.21, "layer_strain_when_freed_percent": {"least": -5.0, "greatest": -4.8}, "layer_spacing_in_the_crystal_Å": 5.6, "shortest_contact_between_layers_Å": 3.57}, "ground_state": {"method": "r²SCAN+rVV10", "program": "dft", "energy_above_hull_meV_per_atom": 10, "magnetic_order": "antiferromagnetic"}, "notes_on_the_results": {"notes": ["The cell given is the layer's magnetic one, with 2 times the area of its chemical cell.", "The layer's energy falls unusually far as it relaxes. That may mean that its electrons have settled in another state than the crystal's, and then its values are false.", "The remaining notes are on the crystal's structure and ground state.", "Spin–orbit coupling takes the ground state's density of states at the Fermi level from 0.32 to 0.25 per eV per atom."]}, "run_times": {"this_property": ["r²SCAN+rVV10 single point, 13 runs (12 atoms, spin-polarised): from 30 s (75 k-points, cell with vacuum) to 1.9 min (672 k-points) on 16 vCPUs (AMD EPYC), summing to 14 min.", "r²SCAN+rVV10 relaxation in a fixed cell, 8 runs (12 atoms, 56 k-points, spin-polarised, cell with vacuum): from 39 s to 63 s (both of those: 5 steps) on 16 vCPUs (AMD EPYC), summing to 6.2 min.", "r²SCAN+rVV10 single point with band energies (12 atoms, 75 k-points, bands at 94 k-points, spin-polarised, cell with vacuum): 94 s on 16 vCPUs (AMD EPYC).", "Together these used 5.9 vCPU-hours."]}}